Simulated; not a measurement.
{"formula": "AgAlP2S6", "space_group": "C2", "property": "Raman spectrum", "method": {"name": "harmonic modes at Γ, from force constants by displacements in r²SCAN+rVV10, and Born charges and Raman tensors by perturbation theory in r²SCAN, with Placzek's formula for a powder's areas at 532 nm and 300 K, off resonance", "program": "The DFT code, with our own scripts for the modes, their symmetries and their areas", "known_error": "In our tests on 40 insulators, half of 110 measured Raman lines were met within 1.4%, and nine in ten within 7%; the line of largest area was the one that is measured strongest in 8 of 10 crystals (whose spectra we took from memory), and no efficiency was set against a measured one."}, "notes": ["Strongest means of largest area. Widths aren't calculated, and a narrow line may stand taller.", "Only a few kinds of bond are examined in naming a mode's motion, so it may also stretch others.", "Stability away from Γ wasn't calculated.", "The remaining notes are on the crystal's structure and ground state.", "r²SCAN+rVV10 puts Cu's and Ag's filled d levels too high, so such a compound's gap is typically 0.6 to 1.1 eV too narrow, and can close."], "caution": "Some of these results are doubtful; see the notes after them.", "structure": {"cell": {"a": 6.016, "b": 10.429, "c": 6.762, "beta": 106.75}, "sites": [["Ag", "2a", 0, 0, 0], ["Al", "2a", 0, 0.666, 0], ["P", "4c", 0.0554, 0.3334, 0.1697], ["S", "4c", 0.2134, 0.506, 0.2516], ["S", "4c", 0.2265, 0.6803, 0.7514], ["S", "4c", 0.2549, 0.8131, 0.249]], "relaxed_in": "r²SCAN+rVV10", "starting_structure": "a calculated one, made by putting other elements into a structure from the Materials Project or the Crystallography Open Database and relaxing it with the learned potential PET-OMat"}, "values": {"lines_allowed_by_symmetry": 27, "strongest_line_cm-1": 377, "strongest_line_percent_of_area": 50, "strongest_line_efficiency_1e-9_per_cm_per_sr": 3200, "total_efficiency_1e-9_per_cm_per_sr": 6500, "lines": [{"frequency_cm-1": 41, "symmetry": "B", "area_percent_of_strongest": null, "kinetic_energy_and_motion": "Ag 66%, S 21%"}, {"frequency_cm-1": 70, "symmetry": "B", "area_percent_of_strongest": "<1", "kinetic_energy_and_motion": "Ag 66%, S 23%"}, {"frequency_cm-1": 72, "symmetry": "A", "area_percent_of_strongest": "<1", "kinetic_energy_and_motion": "Ag 67%, S 23%"}, {"frequency_cm-1": 114, "symmetry": "B", "area_percent_of_strongest": 2, "kinetic_energy_and_motion": "S 86%"}, {"frequency_cm-1": 114, "symmetry": "A", "area_percent_of_strongest": 2, "kinetic_energy_and_motion": "S 87%"}, {"frequency_cm-1": 165, "symmetry": "B", "area_percent_of_strongest": "<1", "kinetic_energy_and_motion": "S 70%"}, {"frequency_cm-1": 183, "symmetry": "B", "area_percent_of_strongest": 6, "kinetic_energy_and_motion": "S 92%"}, {"frequency_cm-1": 187, "symmetry": "A", "area_percent_of_strongest": 5, "kinetic_energy_and_motion": "S 92%"}, {"frequency_cm-1": 202, "symmetry": "A", "area_percent_of_strongest": 2, "kinetic_energy_and_motion": "S 99%"}, {"frequency_cm-1": 206, "symmetry": "B", "area_percent_of_strongest": "<1", "kinetic_energy_and_motion": "S 42%, P 35%, Al 21%"}, {"frequency_cm-1": 220, "symmetry": "B", "area_percent_of_strongest": 2, "kinetic_energy_and_motion": "S 81%"}, {"frequency_cm-1": 221, "symmetry": "A", "area_percent_of_strongest": 3, "kinetic_energy_and_motion": "S 78%"}, {"frequency_cm-1": 239, "symmetry": "B", "area_percent_of_strongest": "<1", "kinetic_energy_and_motion": "S 46%, Al 41%"}, {"frequency_cm-1": 239, "symmetry": "A", "area_percent_of_strongest": "<1", "kinetic_energy_and_motion": "S 47%, Al 40%"}, {"frequency_cm-1": 269, "symmetry": "A", "area_percent_of_strongest": 19, "kinetic_energy_and_motion": "S 95%"}, {"frequency_cm-1": 269, "symmetry": "B", "area_percent_of_strongest": 13, "kinetic_energy_and_motion": "S 77%, P 16%"}, {"frequency_cm-1": 272, "symmetry": "A", "area_percent_of_strongest": 14, "kinetic_energy_and_motion": "S 79%, P 15%"}, {"frequency_cm-1": 291, "symmetry": "A", "area_percent_of_strongest": 8, "kinetic_energy_and_motion": "S 72%, Al 22%"}, {"frequency_cm-1": 293, "symmetry": "B", "area_percent_of_strongest": 7, "kinetic_energy_and_motion": "S 71%, Al 24%"}, {"frequency_cm-1": 374, "symmetry": "B", "area_percent_of_strongest": 2, "kinetic_energy_and_motion": "S 56%, Al 42%"}, {"frequency_cm-1": 377, "symmetry": "A", "area_percent_of_strongest": 100, "kinetic_energy_and_motion": "S 86%"}, {"frequency_cm-1": 453, "symmetry": "B", "area_percent_of_strongest": "<1", "kinetic_energy_and_motion": "S 61%, P 29%"}, {"frequency_cm-1": 552, "symmetry": "A", "area_percent_of_strongest": "<1", "kinetic_energy_and_motion": "P 62%, S 38%; stretches P–S"}, {"frequency_cm-1": 552, "symmetry": "B", "area_percent_of_strongest": "<1", "kinetic_energy_and_motion": "P 61%, S 39%; stretches P–S"}, {"frequency_cm-1": 557, "symmetry": "B", "area_percent_of_strongest": 1, "kinetic_energy_and_motion": "P 62%, S 36%; stretches P–S"}, {"frequency_cm-1": 558, "symmetry": "A", "area_percent_of_strongest": 2, "kinetic_energy_and_motion": "P 62%, S 36%; stretches P–S"}, {"frequency_cm-1": 561, "symmetry": "A", "area_percent_of_strongest": 9, "kinetic_energy_and_motion": "P 81%, S 19%"}], "optical_modes_by_where_symmetry_allows_them": {"Raman and infrared": "13A + 14B"}, "mean_electronic_permittivity": 6.07}, "ground_state": {"method": "r²SCAN+rVV10", "program": "dft", "energy_above_hull_meV_per_atom": 0, "magnetic_order": "none"}, "notes_on_the_results": {"notes": ["Its lines under 50 cm⁻¹ aren't counted among the strongest, in the shares or in the efficiencies. They lie close to the laser's own line, and their areas go nearly as the inverse square of an unsure frequency. As calculated, and in percent of the strongest line above 50 cm⁻¹, the area is under 1 at 41 cm⁻¹.", "In the vibration at 377 cm⁻¹, with the largest move of an atom taken as 0.1 Å, the first-order changes of length include +0.08 Å for P–S (2.04 Å long), +0.14 Å for P–P (2.20 Å long), −0.05 to −0.04 Å for Al–S (2.45 to 2.46 Å long) and −0.02 Å for Ag–S (2.73 to 2.75 Å long).", "For the three strongest lines above 50 cm⁻¹, the sites with at least 15% of the kinetic energy are: S3 (30%), S1 (28%) and S2 (28%) in the A line at 377 cm⁻¹; S2 (41%), S1 (31%) and S3 (22%) in the A line at 269 cm⁻¹; S3 (47%), S2 (23%) and P (15%) in the A line at 272 cm⁻¹. An element's sites are numbered in the structure's order.", "With a least direct gap of only 2.49 eV in r²SCAN+rVV10, the Raman strengths are rough, and in our test a gap of 1.2 eV gave ZnO the wrong strongest line. They grow fast as a gap narrows, so any error in the gap shows in them, and a laser of 2.33 eV that is near the real gap, or above it, gives other strengths, by resonance.", "Polar modes are given at their transverse frequencies, with only the Raman area that is scattered within about 15 cm⁻¹ of those. Their longitudinal and oblique waves scatter at other frequencies, up to 584 cm⁻¹, and are left out of the lines, the total and the shares."]}, "run_times": {"this_property": ["r²SCAN+rVV10 finite-difference Γ-point phonons with their ground state (10 atoms, 100 k-points): 81 s on 16 vCPUs (AMD EPYC).", "r²SCAN DFPT permittivity and Born charges with their ground state (10 atoms, 100 k-points, further k-points of its own for the field's response): 20 s on 16 vCPUs (AMD EPYC).", "r²SCAN DFPT Raman tensors and χ⁽²⁾ with their ground state (10 atoms, 4×4×4 k-mesh, 5×5×5 k-mesh for the density and further k-points of its own for the field's response): 3.2 min on 16 vCPUs (Intel Xeon).", "Together these used 78 vCPU-minutes."]}}